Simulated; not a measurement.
{"formula": "Ho5Rh3", "space_group": "P6_3/mcm", "property": "electron–phonon coupling and superconductivity", "method": {"name": "An attempt at harmonic phonons and their coupling to the electrons by linear response in r²SCAN, without spin–orbit coupling", "program": "our DFT code", "known_error": "In our tests, several metals that have been made had an imaginary phonon in PBEsol, and of the 48 that didn't, three had one in r²SCAN."}, "notes": ["The run wasn't on the structure given, but on the one to which it relaxes again in r²SCAN without moments.", "The remaining notes are on the crystal's structure and ground state.", "A real form can lie above another if it is made at high pressure or temperature. DFT can also misrank two forms, as r²SCAN puts rutile above anatase, and hcp Co above bcc.", "Ho is calculated as trivalent, with its 4f electrons held in the core, so their moment and levels are left out. Its PAW file is pslibrary's, regenerated with an added f projector that was set by agreement with VASP."], "caution": "The crystal's structure or ground state is in some doubt; see the notes after the results.", "values": {"electron_phonon_coupling_lambda": null, "superconducting_temperature_without_4f_moments_K": null}, "structure": {"cell": {"a": 8.17, "c": 6.231}, "sites": [["Ho", "4d", "1/3", "2/3", 0], ["Ho", "6g", 0.2537, 0, 0.25], ["Rh", "6g", 0.6046, 0, 0.25]], "relaxed_in": "r²SCAN", "starting_structure": "a measured one from the Crystallography Open Database"}, "ground_state": {"method": "r²SCAN", "program": "our DFT code", "energy_above_hull_meV_per_atom": 35, "magnetic_order_without_4f_moments": "ferromagnetic", "kind_of_order_is_decided_in_this_method": false}, "notes_on_the_results": {"notes": ["No value is given. The ground state has moments, which a run in PBEsol didn't keep, and this calculation is of the crystal without them.", "In r²SCAN it has an imaginary harmonic phonon, of 4.2i meV at Γ. The crystal may distort, or be held by its atoms' own motion, or the functional may be wrong. A mode this small can also come from too few k-points. Over the two modes of that frequency, Rh has 63% of the atoms' mean square displacement and Ho 37%. That displacement is 77% along c and 23% in the plane of a and b. Of the mean square motion between Rh and its nearest neighbours (Ho), 1% is along the bonds and the rest across them.", "The remaining notes are on the crystal's structure and ground state.", "The crystal lies 35 meV per atom above another structure of this formula, one built by analogy with a form of Ho₅Ir₃, in space group P4/ncc.", "The magnetic order is undecided, since the lowest states are too close to rank with confidence. DFT often gives a metal weak moments, outside its 4f shells, that the real one lacks, so this one's may not be real. In the real crystal, ordered 4f spins can induce such weak moments, and set their order."]}, "run_times": {"this_property": ["Our DFT code, r²SCAN single point, 2 runs (16 atoms): 25 s (36 k-points) and 66 s (288 k-points) on 4 vCPUs (Intel Xeon).", "Our DFT code, r²SCAN relaxation (16 atoms, 150 k-points, 5 steps): 28 s on 16 vCPUs (Intel Xeon).", "Our DFT code, r²SCAN DFPT electron–phonon coupling with its ground state, Boltzmann resistivity and Eliashberg equations, stopped early after an imaginary phonon (16 atoms, 6×6×6 k-mesh, 2×2×2 q-mesh): 7.0 min on 60 vCPUs (Intel Xeon).", "Together these used 7.2 vCPU-hours."]}}